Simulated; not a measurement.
{"formula": "CuInS2", "space_group": "I-42d", "property": "point defect", "of": {"defect": "Mn on Cu's site"}, "method": {"name": "HSE06 supercell at one k-point, with the atoms held where r²SCAN left them after a search in PBEsol, and corrected for its size", "program": "VASP 6.6.1, with our DFT code for the band gap and the permittivities, and pydefect 0.10.1 for the correction", "known_error": "Twelve levels of V to Ni in five semiconductors, none an oxide or halide, lay 0.2 eV too near the valence band on average and up to 0.75."}, "notes": ["Charges from +4 to −2 were calculated, in a supercell of 48 atoms whose images lie 10.4 Å apart. There, at one mean-value k-point, away from Γ, VASP relaxed 32 defect structures with PBEsol, and then, with r²SCAN, the best at each charge that the defect held. A relaxation stops, often at its first step in the second functional, once it is predicted to gain under 4 meV more in the first or 8 meV in the second, and that gain is counted. One that runs out of steps may have up to 50 meV left. The size correction (after Kumagai and Oba) uses a static permittivity of 11.0 to 11.5 by axis, from our DFT code's perturbation theory with r²SCAN. That functional gives this crystal a direct gap of only 0.36 eV, so the permittivity is a rough one, from a coarse k-mesh that avoids the points of high symmetry.", "Where Mn has a partly filled d or f shell, its levels are less sure, since its structures and spins are r²SCAN's, and a hybrid too can misplace such a shell.", "Only the nearest neighbours are listed, so longer bonds may be left out.", "The remaining notes are on the crystal's structure and ground state.", "r²SCAN puts Cu's and Ag's filled d levels too high, so such a compound's gap is typically 0.6 to 1.1 eV too narrow, and can close."], "caution": "Some of these results are doubtful; see the notes after them.", "values": {"host_band_gap_eV": 1.19, "stable_charges": [1, 0], "further_charges_may_be_stable": true, "transition_levels": [{"charges": "+1/0", "above_valence_band_eV": null, "below_conduction_band_eV": null}]}, "structure": {"cell": {"a": 5.522, "c": 11.131}, "sites": [["Cu", "4a", 0, 0, 0], ["In", "4b", 0, 0, 0.5], ["S", "8d", 0.2217, 0.25, 0.125]], "relaxed_in": "r²SCAN", "starting_structure": "a measured one from the Crystallography Open Database"}, "ground_state": {"method": "r²SCAN", "program": "our DFT code", "energy_above_hull_meV_per_atom": 0, "magnetic_order": "none"}, "notes_on_the_results": {"notes": ["VASP then ran HSE06 on two of the defect's structures and on the perfect cell, with the atoms held. Those are the states that were stable in r²SCAN or might become so, and the hybrid hasn't tested any other charge. The valence-band top is the perfect cell's highest level, moved by r²SCAN's step from its k-point to the true top, and the gap of 1.2 eV is HSE06's by our DFT code.", "As the Fermi level rises through the gap, the defect's charge goes from +1 to 0. (+1/0) isn't settled: at a charge of 0, a further electron may well be held like the one before it, but this method can't show by how much. It isn't known whether the defect can turn negative.", "Counting from the valence-band top, the study from r²SCAN's energies, in the same gap, has (+1/0) not settled.", "At a charge of +1, with five unpaired electrons and 97% of the atoms' spin on one Mn, it has 4 S at 2.41 Å, where Cu had 4 S at 2.31 Å.", "In HSE06 some of the charge is in a band at a charge of 0, so that state is left out.", "These further numbers aren't settled. A state at a charge of 0 isn't counted, since some of the charge is in a band. If it is counted, then by HSE06's own states, at +1 and 0, (+1/0) lies 0.85 eV inside the conduction band. The energy of so spread an electron depends on the cell. At its one k-point, the perfect crystal's lowest empty level lies 1.16 eV above the conduction-band bottom, and the electron gains up to 0.13 eV by exchange with itself."]}, "run_times": {"this_property": ["Our DFT code, r²SCAN single point (8 atoms, 75 k-points): 6 s on 4 vCPUs (AMD EPYC).", "Our DFT code, HSE06 single point (8 atoms, 5×5×5 k-mesh): 32 s on 16 vCPUs (AMD EPYC).", "Our DFT code, r²SCAN single point with band energies (8 atoms, 147 k-points, bands at 4 k-points): 9 s on 4 vCPUs (AMD EPYC).", "Our DFT code, r²SCAN DFPT permittivity and Born charges with their ground state (8 atoms, 75 k-points): 8.7 min on 4 vCPUs (AMD EPYC).", "Our DFT code, r²SCAN DFPT Γ-point phonons with their ground state (8 atoms, 75 k-points): 4.8 min on 16 vCPUs (AMD EPYC).", "pydefect, finite-size charge corrections, 32 runs: 2 to 3 s each on 4 vCPUs, summing to 68 s.", "Its runs, timed or not, include those on the perfect crystal, and the semilocal search for the defect's structures."]}}